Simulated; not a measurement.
{"formula": "Y3Rh9Si2Sb3", "space_group": "P-62m", "property": "optical response and colour of a metal", "method": {"name": "r²SCAN", "program": "dft", "known_error": "In our tests on 21 metals, its reflectance near 633 nm missed the measured one by 4 percentage points in the median, but by 19 to 28 in copper, TiN and AuAl₂, and in an earlier test by 38 in VN."}, "notes": ["The spectrum is that of independent particles, without local fields or spin–orbit coupling. The free electrons' damping isn't calculated, but taken as 0.1 eV. The transitions between bands are smeared by 0.1 eV, and their lifetimes, which would smooth peaks and dips, are left out.", "A reflectance is a flat surface's at normal incidence, and the colour is that of its mirror reflection in daylight. They and ε are means over polarisations. The film is free-standing and has that mean ε, and the sunlight is AM1.5G. The sphere is far smaller than the wavelength, and a value for a range is a mean over photon energy.", "The lowest plasmon is taken as the first energy at which ε₁ rises through zero with an ε₂ under 2, or under 5 if that zero is sharp. The strongest peak of energy loss can lie far higher. Over 8 eV ε₁ often grazes zero, so the plasmon can be many eV wide, and another zero could have counted. Its energy hasn't been tested against measurement."], "values": {"unscreened_plasma_energy_of_free_electrons_eV": 3.62, "least_unscreened_plasma_energy_over_polarisations_eV": 1.79, "polarisation_of_plasmon_and_onset": "along c", "lowest_plasmon_eV": 18.36, "interband_onset_eV": null, "reflectance_percent": {"450 nm": 47, "550 nm": 51, "633 nm": 53, "650 nm": 53}, "permittivity_at_633_nm": {"ε1": 2.1, "ε2": 19}, "interband_ε2": {"0.5 eV": 60, "0.75 eV": 39, "1 eV": 26, "1.25 eV": 23, "1.5 eV": 21, "2 eV": 19, "3 eV": 12, "5 eV": 10}, "colour_CIELAB": {"L*": 77, "a*": 0, "b*": 4, "C*": 4}, "sunlight_absorbed_by_an_opaque_piece_percent": 44, "daylight_through_a_10_nm_film_percent": 25, "width_of_hyperbolic_range_eV": 0.0, "absorption_of_a_small_sphere_in_water_um2_per_um3": {"400 to 700 nm": 16, "700 to 1350 nm": 5.2}, "mean_interband_ε2_from_800_to_2500_nm": 31}, "structure": {"cell": {"a": 9.663, "c": 3.572}, "sites": [["Y", "3f", 0.4002, 0, 0], ["Rh", "3g", 0.165, 0, 0.5], ["Rh", "6k", 0.1856, 0.7027, 0.5], ["Si", "2c", "1/3", "2/3", 0], ["Sb", "3f", 0.7607, 0, 0]], "relaxed_in": "r²SCAN", "starting_structure": "a guess, made by putting other elements into another crystal's structure, and relaxing or resizing it with learned potentials"}, "ground_state": {"method": "r²SCAN", "program": "dft", "energy_above_hull_meV_per_atom": 8, "magnetic_order": "none"}, "notes_on_the_results": {"notes": ["The free electrons' plasma energy is 3.62 eV (1.8 across c and 5.7 along c). The plasmon is given for light polarised along c, where the crystal conducts best. That polarisation's ε₁ first rises through zero at 2.62 eV, but with an ε₂ of 11 that is too damped to count as a plasmon. The lowest zero that is sharp, or has little loss, is the plasmon at 18.36 eV.", "For light polarised along c, the ε₂ of the transitions between bands is already over 1 at 0.3 eV, the lowest energy that is looked at, so no onset is given. A clear window, in which it stays under 1 just above the plasmon, is looked for only where the plasmon lies under 5 eV.", "At 633 nm, by axis, ε is 5.9 + 20i across c and −5.4 + 16i along c. Depending on the polarisation, it reflects 50% across c and 58% along c, a contrast of 8 points.", "The absorption of a small sphere of it in water has no strong, clear peak between 0.5 and 5 eV, but rises to 44 μm² per μm³ by 5 eV. The sphere's plasmon needs ε₁ near −3.5 and a small ε₂.", "From 0.39 eV to 2.61 eV, ε₁ is negative for one polarisation and positive for another, and that is the widest of several such stretches. But to count as hyperbolic it has to be larger in size than ε₂ in both, and no such range is 0.05 eV wide. Within that stretch it comes nearest at 1.32 eV, where ε is 9.0 + 24i across c and −15 + 22i along c."]}, "run_times": {"this_property": ["r²SCAN single point with independent-particle optics (17 atoms, 300 k-points, 270 bands, k·p interpolation between the k-points): 4.0 min on 4 vCPUs (AMD EPYC)."]}}